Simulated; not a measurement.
{"formula": "Y3Al5O12", "space_group": "Ia-3d", "property": "the gap in a hybrid made for molecules, with unscreened exchange at long range", "method": {"name": "a long-range corrected hybrid, starting from the crystal as relaxed in r²SCAN", "program": "dft", "settings": {"hybrid": "LC-wPBE"}, "run_in": "LC-ωPBE", "as_run": ["The DFT code calculated the crystal as relaxed in r²SCAN, with no atom moved, in LC-ωPBE, which has no exact exchange at short range and 100% at long range, on PBE."], "in_general": "CAM-B3LYP (Yanai et al., 2004) and LC-ωPBE (Vydrov and Scuseria, 2006) lack a crystal's screening. Spin–orbit coupling and zero-point motion are left out. Allowing for those, in our tests CAM-B3LYP's gaps were 1 to 3 eV too wide in semiconductors and main-group oxides, and LC-ωPBE's 4 to 5, reaching 5 and 7 with partly filled d shells. CAM-B3LYP was within about 1 eV in alkali halides and alkaline-earth fluorides. The DFT code gives the levels and the moments. Our own scripts find the band edges, taking levels between the k-mesh's points from a like hybrid of shorter range."}, "notes": ["The DFT code calculated the crystal as relaxed in r²SCAN, with no atom moved, in LC-ωPBE, which has no exact exchange at short range and 100% at long range, on PBE."], "structure": {"cell": {"a": 12.01}, "sites": [["Y", "24c", 0.125, 0, 0.25], ["Al", "16a", 0, 0, 0], ["Al", "24d", 0.375, 0, 0.25], ["O", "96h", 0.0307, 0.0504, 0.6489]], "relaxed_in": "r²SCAN", "starting_structure": "a measured one from the Crystallography Open Database"}, "values": {"band_gap_by_LC-ωPBE_in_eV": 11.89}, "notes_on_the_results": {"notes": ["Band gap (LC-ωPBE): 11.89 eV, direct, at Γ. r²SCAN's own gap is 5.10 eV, and direct."]}, "run_times": {"this_calculation": ["LC-ωPBE single point (80 atoms, 2×2×2 k-mesh): 3.6 min on 16 vCPUs (AMD EPYC).", "The DFT code, double-range-separated hybrid single point with band energies (80 atoms, 2×2×2 k-mesh, bands at 1 k-point): 97 s on 32 vCPUs (AMD EPYC).", "Together these used 1.8 vCPU-hours."]}}